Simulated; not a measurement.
{"material": "amorphous SiO₂/largely crystalline HfO₂ with an oxide layer of 75% Lu and 25% Ba", "family": "dipole layers between amorphous silica and largely crystalline hafnia", "design": {"dopant": "Lu", "codopant": "Ba", "share": 25}, "added_cations_1e14_per_cm2": {"Ba": 1.81, "Lu": 5.44}, "method": "Learned potentials made this structure. NEP89 quenched the two films, and PET-MAD relaxed them, and then, with every mass set to 25 u, melted the middle of the stack at 5000 K, held it at 3200 K for 4.5 ps, cooled it to 1400 K in 9 ps and then to 100 K, and relaxed it. r²SCAN at 500 eV (PAW, Γ point, dipole correction) then relaxed it for up to 12 steps, towards 0.12 eV/Å. Atoms tagged 0 stayed where the potentials put them, and those tagged 2 moved as one body. The undoped stacks' and crystalline oxides' values were calculated beforehand in the DFT code, with the same PAW files. A threshold shift is the vacuum step of a blank, which is the same stack with a layer of HfO₂, less this stack's.", "check_against_measurements": "This method missed its check: for six elements, differences between mean shifts were 0.32 V off, where 0.25 was allowed and predicting no change gives 0.44. That supports a large change's direction, and not its size. The other quantities are unchecked. No measured shift was compared for Ba. No measured shift was compared for Lu.", "limits": "There is no silicon channel, gate metal or fixed charge, and the layer was put at the interface by hand. The potentials have no explicit long-range electrostatics. PET-MAD's energies favour large dipoles more than r²SCAN's do, so it probably exaggerates differences between layers. The slab's free faces can set its gap. The melt's height is fixed by an assumed volume for each oxide, which the added thickness mostly repeats.", "note": "This is one small glass. Its step scatters from glass to glass by 0.6 to 1.2 V, depending on the layer, so only the mean of many is a prediction. A state's shares are as the DFT code divides it among the atoms, and another division would give other shares.", "zero_of_the_shifts": "The blank only adds HfO₂ to HfO₂, which should shift nothing, yet its vacuum step lies 0.26 ± 0.05 V from that of the stack with no layer, for an unknown cause. So the zero of these shifts is unsure by about that much, and those from the blank were mostly more negative than the measured ones.", "threshold_shift_of_all_cells_V": {"mean": -0.548, "standard_error": 0.073, "cells": 128, "mean_from_the_stack_with_no_layer": -0.284}, "r2SCAN": {"vacuum_step_hafnia_less_silica_eV": -2.557, "slab_gap_eV": 2.899, "highest_filled_state_shares": {"Si": 0.05, "O": 0.9, "Hf": 0.0, "Lu": 0.0, "Ba": 0.05}, "lowest_empty_state_shares": {"Si": 0.0, "O": 0.4, "Hf": 0.6, "Lu": 0.0, "Ba": 0.0}, "threshold_shift_V": 0.691, "largest_force_left_eV_per_angstrom": 0.114, "dopants": {"Ba": {"effective_coordination_number": 6.25, "oxygen_bond_angstrom": 2.77, "share_of_its_oxygens_on_Si": 0.69, "share_of_its_oxygens_on_Hf": 0.31}, "Lu": {"effective_coordination_number": 4.94, "oxygen_bond_angstrom": 2.199, "share_of_its_oxygens_on_Si": 0.68, "share_of_its_oxygens_on_Hf": 0.4}}, "Si_O_Si_bridges": 38, "oxygens_on_one_Si": 20, "O_O_bonds": 0}, "structure_from_the_learned_potentials": {"cell_angstrom": [10.5, 10.5, 29.0], "elements": "Si O O O O Si O Si O O O O O O O O Si O O O O Si Si O Si Si Si Si O O O O O O O O O Si O O O Si Si O O O Si O Si Si Si Si O O Si O O O O O O O Si Si O O Si Si O Si O O O O O O O Hf O O O O O O Hf Hf Hf Hf Hf Hf Hf O O Hf Hf Hf Hf Hf Hf Hf Hf Hf Hf O O O O O Hf O O O Hf O O Hf O O O O O O O O O O O O O Hf O O Hf O O O O O Hf O O O O O Lu O O O Lu Lu O O O O Lu O O O O Ba Ba Lu Lu", "tags": "0000011001100101111111111000100010000001101111100111010010010100111111102211121211121211122221211111122122122111212211122212221222112222111221121111111111111111111", "positions_angstrom": [[9.438, 1.567, 7.208], [3.667, 6.087, 7.367], [10.252, 8.343, 5.587], [7.912, 2.169, 7.36], [0.241, 3.894, 8.489], [9.89, 8.409, 12.123], [0.549, 9.391, 18.136], [0.986, 3.529, 7.115], [6.335, 0.138, 7.122], [7.346, 10.412, 14.102], [6.167, 0.876, 11.732], [3.45, 8.221, 8.89], [4.907, 9.695, 5.23], [10.354, 1.594, 11.283], [9.073, 8.654, 8.086], [9.551, 3.043, 16.445], [6.091, 5.279, 15.172], [6.035, 9.518, 9.922], [9.13, 5.534, 13.323], [5.668, 1.744, 14.207], [10.385, 9.85, 12.643], [6.112, 7.914, 10.387], [10.088, 4.541, 16.941], [10.05, 8.304, 10.522], [9.823, 4.733, 9.517], [6.342, 1.71, 7.477], [2.511, 9.424, 8.3], [1.383, 8.343, 5.791], [0.255, 5.208, 15.67], [2.467, 2.821, 7.238], [5.47, 8.047, 7.17], [5.261, 2.635, 6.661], [8.938, 5.285, 17.808], [9.355, 0.16, 6.427], [1.267, 4.969, 6.441], [10.402, 2.577, 6.352], [9.43, 6.233, 8.827], [3.481, 10.419, 5.642], [10.253, 1.352, 8.602], [1.974, 10.201, 9.547], [5.452, 6.768, 9.393], [2.72, 5.62, 6.121], [6.562, 0.555, 10.191], [8.902, 3.4, 9.943], [5.96, 1.616, 9.093], [5.384, 7.718, 11.785], [0.068, 5.535, 12.51], [7.583, 8.795, 5.842], [6.082, 9.27, 6.307], [0.023, 1.01, 12.799], [5.983, 0.45, 13.31], [9.045, 7.705, 9.374], [2.229, 6.995, 5.357], [1.484, 1.317, 13.418], [9.071, 9.065, 6.498], [2.196, 9.582, 5.072], [3.97, 3.577, 18.171], [1.453, 8.596, 7.397], [3.56, 4.339, 5.454], [7.677, 7.582, 10.201], [3.37, 10.364, 7.282], [8.181, 0.752, 10.097], [4.518, 7.212, 8.179], [3.714, 2.834, 6.141], [8.876, 7.563, 15.298], [4.568, 5.364, 14.591], [8.37, 6.839, 13.941], [0.353, 10.198, 16.698], [1.138, 4.645, 13.25], [9.429, 1.804, 9.979], [4.828, 9.832, 13.41], [3.457, 1.497, 5.211], [0.352, 9.838, 21.902], [3.857, 2.064, 22.11], [5.746, 5.803, 16.698], [3.893, 1.042, 17.963], [5.733, 0.739, 19.764], [7.356, 0.592, 23.49], [3.834, 8.79, 18.141], [7.351, 9.838, 21.903], [6.941, 1.199, 17.073], [5.589, 3.643, 20.215], [2.117, 3.456, 20.17], [5.603, 6.999, 23.921], [7.541, 4.612, 19.821], [3.855, 0.591, 23.489], [8.82, 1.874, 18.062], [7.265, 9.797, 19.844], [2.227, 7.431, 18.64], [2.104, 8.43, 22.386], [9.104, 3.183, 22.406], [9.102, 4.557, 23.875], [2.105, 1.742, 23.926], [8.846, 7.184, 18.799], [5.604, 8.429, 22.386], [0.42, 10.438, 19.853], [2.1, 2.286, 18.047], [5.56, 2.18, 18.393], [5.558, 7.505, 17.862], [3.713, 4.69, 19.881], [3.86, 10.104, 19.681], [7.353, 5.849, 23.5], [3.853, 5.849, 23.5], [8.748, 0.622, 19.642], [9.103, 6.998, 23.921], [5.602, 9.803, 23.853], [8.462, 7.989, 12.765], [2.102, 4.557, 23.875], [5.605, 3.181, 22.407], [5.701, 8.428, 16.013], [7.005, 4.008, 15.203], [2.23, 0.805, 19.822], [0.353, 5.848, 23.499], [2.881, 7.919, 14.048], [3.852, 4.589, 21.921], [0.355, 0.592, 23.489], [0.24, 1.648, 18.718], [4.038, 6.241, 18.59], [0.305, 6.797, 18.658], [0.353, 4.59, 21.919], [5.603, 4.557, 23.874], [7.354, 4.591, 21.92], [2.121, 8.806, 20.224], [0.354, 2.067, 22.11], [9.107, 9.802, 23.854], [2.102, 6.998, 23.919], [0.728, 9.182, 15.545], [3.854, 7.312, 22.104], [0.353, 7.312, 22.102], [9.104, 8.428, 22.386], [9.077, 5.975, 20.369], [9.221, 3.456, 20.201], [2.106, 3.181, 22.406], [9.105, 1.741, 23.928], [7.353, 7.312, 22.103], [7.356, 2.067, 22.112], [0.783, 4.139, 18.048], [2.411, 3.219, 16.149], [0.336, 4.983, 19.873], [5.607, 1.741, 23.928], [2.105, 9.804, 23.854], [1.384, 0.948, 16.603], [9.034, 8.661, 20.237], [3.849, 9.837, 21.901], [1.146, 7.226, 14.988], [6.811, 6.434, 14.196], [5.542, 8.67, 20.178], [0.433, 7.208, 12.687], [3.526, 5.035, 16.47], [0.868, 3.063, 14.663], [6.89, 6.386, 19.072], [2.127, 6.002, 20.137], [9.528, 1.827, 13.815], [9.293, 0.237, 16.671], [7.651, 2.067, 14.991], [7.322, 3.228, 18.376], [2.339, 6.769, 16.702], [10.439, 5.232, 10.939], [7.447, 8.68, 18.07], [2.811, 9.437, 11.628], [3.497, 10.398, 15.528], [7.673, 9.324, 15.889], [4.894, 7.657, 13.827]]}, "structure_after_r2SCAN": {"cell_angstrom": [10.5, 10.5, 29.0], "elements": "Si O O O O Si O Si O O O O O O O O Si O O O O Si Si O Si Si Si Si O O O O O O O O O Si O O O Si Si O O O Si O Si Si Si Si O O Si O O O O O O O Si Si O O Si Si O Si O O O O O O O Hf O O O O O O Hf Hf Hf Hf Hf Hf Hf O O Hf Hf Hf Hf Hf Hf Hf Hf Hf Hf O O O O O Hf O O O Hf O O Hf O O O O O O O O O O O O O Hf O O Hf O O O O O Hf O O O O O Lu O O O Lu Lu O O O O Lu O O O O Ba Ba Lu Lu", "tags": "0000011001100101111111111000100010000001101111100111010010010100111111102211121211121211122221211111122122122111212211122212221222112222111221121111111111111111111", "positions_angstrom": [[9.438, 1.567, 7.208], [3.667, 6.087, 7.367], [10.252, 8.343, 5.587], [7.912, 2.169, 7.36], [0.241, 3.894, 8.489], [10.209, 8.506, 12.017], [1.014, 9.561, 18.008], [0.986, 3.529, 7.115], [6.335, 0.138, 7.122], [7.72, 10.596, 13.973], [6.22, 0.977, 11.706], [3.45, 8.221, 8.89], [4.907, 9.695, 5.23], [10.483, 1.71, 11.222], [9.073, 8.654, 8.086], [9.962, 3.177, 16.346], [6.474, 5.413, 15.098], [6.105, 9.575, 9.911], [9.473, 5.653, 13.286], [5.981, 1.856, 14.215], [10.739, 9.946, 12.51], [6.194, 7.958, 10.33], [10.511, 4.665, 16.83], [10.188, 8.324, 10.43], [9.865, 4.762, 9.518], [6.342, 1.71, 7.477], [2.511, 9.424, 8.3], [1.383, 8.343, 5.791], [0.66, 5.348, 15.561], [2.467, 2.821, 7.238], [5.47, 8.047, 7.17], [5.261, 2.635, 6.661], [9.386, 5.393, 17.75], [9.355, 0.16, 6.427], [1.267, 4.969, 6.441], [10.402, 2.577, 6.352], [9.43, 6.233, 8.827], [3.481, 10.419, 5.642], [10.253, 1.352, 8.602], [2.009, 10.221, 9.551], [5.521, 6.807, 9.36], [2.72, 5.62, 6.121], [6.636, 0.612, 10.181], [8.931, 3.456, 9.975], [5.987, 1.644, 9.095], [5.47, 7.782, 11.727], [0.374, 5.632, 12.408], [7.583, 8.795, 5.842], [6.082, 9.27, 6.307], [0.344, 1.107, 12.681], [6.278, 0.575, 13.295], [9.109, 7.718, 9.37], [2.229, 6.995, 5.357], [1.846, 1.439, 13.185], [9.071, 9.065, 6.498], [2.196, 9.582, 5.072], [4.393, 3.742, 18.039], [1.453, 8.596, 7.397], [3.56, 4.339, 5.454], [7.764, 7.63, 10.239], [3.37, 10.364, 7.282], [8.248, 0.81, 10.138], [4.518, 7.212, 8.179], [3.714, 2.834, 6.141], [9.257, 7.679, 15.251], [4.95, 5.468, 14.512], [8.733, 6.966, 13.89], [0.751, 10.359, 16.573], [1.47, 4.742, 13.11], [9.484, 1.868, 9.973], [5.212, 9.889, 13.467], [3.457, 1.497, 5.211], [0.796, 10.007, 21.775], [4.3, 2.233, 21.983], [6.137, 5.948, 16.614], [4.3, 1.198, 17.863], [6.166, 0.892, 19.623], [7.799, 0.761, 23.364], [4.251, 8.959, 18.036], [7.795, 10.006, 21.777], [7.343, 1.337, 16.947], [6.018, 3.804, 20.094], [2.556, 3.608, 20.059], [6.047, 7.168, 23.795], [7.98, 4.764, 19.687], [4.298, 0.759, 23.362], [9.243, 1.998, 17.934], [7.696, 9.957, 19.715], [2.65, 7.588, 18.531], [2.547, 8.598, 22.259], [9.548, 3.351, 22.279], [9.546, 4.725, 23.748], [2.548, 1.911, 23.799], [9.281, 7.346, 18.681], [6.048, 8.598, 22.259], [0.836, 10.597, 19.731], [2.506, 2.438, 17.909], [5.982, 2.327, 18.246], [5.982, 7.655, 17.769], [4.143, 4.839, 19.753], [4.278, 10.277, 19.562], [7.796, 6.017, 23.374], [4.297, 6.018, 23.373], [9.176, 0.784, 19.542], [9.546, 7.166, 23.794], [6.046, 9.972, 23.726], [8.804, 8.131, 12.744], [2.545, 4.725, 23.748], [6.048, 3.349, 22.28], [6.107, 8.563, 15.94], [7.39, 4.146, 15.129], [2.648, 0.958, 19.716], [0.797, 6.017, 23.372], [3.189, 8.053, 13.953], [4.295, 4.757, 21.794], [0.798, 0.761, 23.362], [0.661, 1.798, 18.604], [4.46, 6.42, 18.508], [0.727, 6.956, 18.528], [0.796, 4.759, 21.793], [6.047, 4.726, 23.748], [7.798, 4.759, 21.793], [2.557, 8.959, 20.116], [0.798, 2.236, 21.984], [9.55, 9.97, 23.727], [2.546, 7.167, 23.793], [1.107, 9.341, 15.42], [4.297, 7.481, 21.978], [0.796, 7.48, 21.976], [9.548, 8.596, 22.26], [9.508, 6.144, 20.252], [9.662, 3.622, 20.102], [2.549, 3.35, 22.279], [9.548, 1.91, 23.801], [7.797, 7.48, 21.976], [7.799, 2.235, 21.985], [1.224, 4.283, 17.927], [2.816, 3.36, 16.022], [0.755, 5.144, 19.745], [6.05, 1.91, 23.802], [2.548, 9.972, 23.728], [1.757, 1.126, 16.455], [9.478, 8.824, 20.114], [4.292, 10.006, 21.774], [1.476, 7.366, 14.878], [7.172, 6.577, 14.133], [5.984, 8.825, 20.063], [0.754, 7.298, 12.558], [3.89, 5.18, 16.362], [1.284, 3.145, 14.517], [7.332, 6.538, 18.951], [2.542, 6.146, 20.013], [9.935, 1.907, 13.792], [9.683, 0.36, 16.581], [8.023, 2.204, 14.889], [7.758, 3.344, 18.283], [2.737, 6.949, 16.59], [10.609, 5.267, 10.872], [7.876, 8.847, 17.954], [3.18, 9.752, 11.577], [3.87, 10.407, 15.529], [8.055, 9.47, 15.761], [5.186, 7.719, 13.755]]}, "run_times": ["melt and quench of 2 cells with the learned potential PET-MAD, 64 runs (163 atoms): 1,997 to 6,034 s each on 4 vCPUs (AMD EPYC, Intel Xeon).", "r²SCAN relaxation, 128 runs (163 atoms): 150 to 2,032 s each on 16 vCPUs (AMD EPYC, Intel Xeon).", "HSE06 single point, 4 runs (163 atoms): 460 to 1,134 s each on 16 vCPUs (AMD EPYC, Intel Xeon)."]}